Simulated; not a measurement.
{"formula": "HfPt12Sn3", "space_group": "P4/mmm", "property": "electric field gradients and quadrupole couplings", "method": {"name": "r²SCAN", "program": "dft", "known_error": "These runs use's own PAW data, which differ from the ground state's."}, "notes": ["The gradients are for atoms at rest. Vzz is the tensor's principal value of largest size. A coupling is the size of eQVzz/h, for the isotope's tabulated quadrupole moment Q (Stone, IAEA, INDC(NDS)-0833, 2021). A site's number counts its element's sites in the structure's order.", "Spin–orbit coupling is left out, which can move the gradients at and beside Hf, Pt and Sn. In our tests it moved some heavy elements' by next to nothing, and Bi's in Bi₂Se₃ by over half."], "caution": "Some of these results are doubtful; see the notes after them.", "values": {"sites": {"Hf": {"Vzz_1e21_V_per_m2": -0.81, "asymmetry": 0.0, "isotope": "177Hf", "quadrupole_coupling_size_MHz": 65.7, "highest_NQR_line_MHz": 14.1}, "Pt1": {"Vzz_1e21_V_per_m2": -9.81, "asymmetry": 0.0, "Vzz_axis": "along c"}, "Pt2": {"Vzz_1e21_V_per_m2": -16.8, "asymmetry": 0.0, "Vzz_axis": "along c"}, "Pt3": {"Vzz_1e21_V_per_m2": -17.6, "asymmetry": 0.0, "Vzz_axis": "along c"}, "Pt4": {"Vzz_1e21_V_per_m2": -14.3, "asymmetry": 0.08, "Vzz_axis": "at right angles to c"}, "Pt5": {"Vzz_1e21_V_per_m2": -17.3, "asymmetry": 0.0, "Vzz_axis": "at right angles to c"}, "Sn1": {"Vzz_1e21_V_per_m2": 0.57, "asymmetry": 0.0}, "Sn2": {"Vzz_1e21_V_per_m2": 1.11, "asymmetry": 0.0}}}, "structure": {"cell": {"a": 4.016, "c": 16.124}, "sites": [["Hf", "1a", 0, 0, 0], ["Pt", "1c", 0.5, 0.5, 0], ["Pt", "1d", 0.5, 0.5, 0.5], ["Pt", "2h", 0.5, 0.5, 0.2491], ["Pt", "4i", 0, 0.5, 0.122], ["Pt", "4i", 0, 0.5, 0.3747], ["Sn", "1b", 0, 0, 0.5], ["Sn", "2g", 0, 0, 0.2499]], "relaxed_in": "r²SCAN", "starting_structure": "a calculated one from the Alexandria database"}, "ground_state": {"method": "r²SCAN", "program": "dft", "energy_above_hull_meV_per_atom": 0, "magnetic_order": "none"}, "notes_on_the_results": {"notes": ["By Löwdin's projections in the DFT code, Pt2's d orbitals hold 9.08 electrons, and dxy + dx²−y² − (dxz + dyz)/2 − dz² is 0.00, with z along the axis of Vzz; Pt3's d orbitals hold 9.08 electrons, and dxy + dx²−y² − (dxz + dyz)/2 − dz² is 0.00, with z along the axis of Vzz; Pt5's d orbitals hold 9.08 electrons, and dxy + dx²−y² − (dxz + dyz)/2 − dz² is 0.00, with z along the axis of Vzz. These counts move charge from anions to cations, so they compare only between sites with like neighbours, and to about 0.03 electron. A positive imbalance makes Vzz more positive, but uneven p orbitals, which aren't counted, often outweigh it.", "The gradient at Pt1, Pt2, Pt3, Pt4 and Pt5 is what is left of large parts that cancel.", "At Hf, Sn1 and Sn2, a coarser mesh of k-points may change the gradient by up to a quarter, or by 0.04 × 10²¹ V/m² where it is small.", "We haven't compared a gradient at Pt1, Pt2, Pt3, Pt4 and Pt5 with measurement, so the known error doesn't cover it."]}, "run_times": {"this_property": ["r²SCAN single point with electric field gradients (16 atoms, 726 k-points): 2.3 min on 4 vCPUs (Intel Xeon).", "r²SCAN single point with electric field gradients on a coarser k-mesh as a check (16 atoms, 324 k-points): 82 s on 4 vCPUs (Intel Xeon).", "r²SCAN single point (16 atoms, 864 k-points): 65 s on 16 vCPUs (Intel Xeon).", "Together these used 32 vCPU-minutes."]}}